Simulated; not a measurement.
{"formula": "FeNi14Pd", "space_group": "Amm2", "property": "magnetic ground state among collinear orders", "method": {"name": "r²SCAN", "program": "dft", "known_error": "On metals of V to Ni other than oxides and halides in our tests, it told rightly whether a magnet has a net moment or is an antiferromagnet in 82 of 96, made strong magnets' net moments 14% too large on average, and gave moments to 13 of 22 that have no magnetic order. Its competing phases and elements may have used any of our builds. Put on one zero, their energies agreed within 0.13 meV per atom in nine of ten, but about one magnetic run in fifty ended in another state."}, "notes": ["The moments are spins alone, and a site's is that within a sphere whose radius is about 0.4 of its atom's shortest bond.", "A label such as Ni1 counts that element's sites, in the structure's order.", "Moments that are too large can reverse the polarisation's sign, as they do in iron.", "r²SCAN puts the magnetic metals Cr, Fe and Co too low in energy beside many of their compounds, so one that has been made can seem unstable, most of all where that element is among its competing phases.", "In our tests r²SCAN made most magnetic metals' net moments too large, a few by over half. A weak moment can be several times too large, and even a large one may not be real."], "caution": "Some of these results are doubtful; see the notes after them.", "structure": {"cell": {"a": 8.146, "b": 4.994, "c": 8.63}, "sites": [["Fe", "2a", 0, 0, 0], ["Ni", "2b", 0.5, 0, 0.1662], ["Ni", "2b", 0.5, 0, 0.6657], ["Ni", "4c", 0.2503, 0, 0.8328], ["Ni", "4c", 0.2556, 0, 0.3297], ["Ni", "4d", 0, 0.2491, 0.2486], ["Ni", "4e", 0.5, 0.2504, 0.9148], ["Ni", "8f", 0.256, 0.2454, 0.083], ["Pd", "2a", 0, 0, 0.4987]], "relaxed_in": "r²SCAN", "starting_structure": "a calculated one from the Alexandria database"}, "values": {"magnetic_order": "ferromagnetic", "kind_of_order_is_decided_in_this_method": true, "net_moment_μB_per_formula_unit": 13.67, "magnetisation_T": 0.91, "site_moments_μB": {"Fe": 3.18, "Ni1": 0.81, "Ni2": 0.8, "Ni3": 0.82, "Ni4": 0.82, "Ni5": 0.79, "Ni6": 0.81, "Ni7": 0.81, "Pd": 0.31}, "spin_polarisation_at_fermi_level_percent": -73, "list_of_orders": [{"order": "parallel spins", "energy_meV_per_magnetic_atom": 0}, {"order": "spins opposed in none of the Fe–Fe pairs at 4.99 Å and half at 8.15 Å", "energy_meV_per_magnetic_atom": 14.7}, {"order": "spins opposed in none of the Fe–Fe pairs at 4.99 Å and all at 8.15 Å", "energy_meV_per_magnetic_atom": 31}, {"order": "spins opposed in 2/3 of the Fe–Fe pairs at 4.99 Å and none at 8.15 Å", "energy_meV_per_magnetic_atom": 61}]}, "ground_state": {"method": "r²SCAN", "program": "dft", "energy_above_hull_meV_per_atom": 51}, "notes_on_the_results": {"notes": ["By their coarse meshes of k-points, the list's energies can be several meV off.", "The polarisation is averaged over about 0.1 eV, and is negative since it favours the minority spin.", "This is the lowest state found from nine collinear starts. The list's distances and energies, per Fe or Ni atom, are from rougher runs with fewer k-points, on the structure relaxed from parallel spins. With the two compared states relaxed and with the full k-points, the best other state of short period (spins opposed in none of the pairs at 4.99 Å and all at 8.15 Å) lies 30 meV per Fe or Ni atom higher. An order that turns over less often, as with two layers up and two down, or unevenly, as with one spin in four, lies closer to parallel spins, at +14.8 meV per Fe or Ni atom with the full k-points, but isn't counted as the best other state. The list leaves out further states, from +62 up."]}}